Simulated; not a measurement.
{"formula": "Na2MoO3(SeO3)", "space_group": "P2_13", "property": "infrared spectrum", "method": {"name": "r²SCAN, from the harmonic vibrations at Γ and the Born charges", "program": "dft", "known_error": "In our tests of r²SCAN on 200 measured infrared and Raman lines of 41 crystals, half of the frequencies were within 1.6% and nine in ten within 7%, soft ones worst, but no intensity was compared with a measurement."}, "notes": ["By symmetry, the optical modes are 10A + 10E, seen in Raman spectra alone; and 29T, seen in both Raman and infrared spectra.", "Only a few kinds of bond are examined in naming a mode's motion, so it may also stretch others.", "The lines are at their harmonic, transverse frequencies. Stability away from Γ wasn't calculated. Intensities are areas, averaged over directions and for a mole of the formula as it's written. A relative one has the largest as 100, and is null where symmetry forbids the line. Only the main shares of the kinetic energy are given.", "The remaining notes are on the crystal's structure and ground state.", "In a wide-gap oxide of Ti, V, Nb, Ta, Mo or W, the gap in r²SCAN is typically 0 to 15% below the measured edge of absorption, by our tests."], "values": {"infrared_active_lines": 29, "strongest_line_cm-1": 689, "its_intensity_km_per_mol": 2227, "total_intensity_km_per_mol": 5643, "highest_polar_longitudinal_frequency_cm-1": 925, "lines": [{"frequency_cm-1": 78, "symmetry": "E", "relative_intensity": null, "raman_active": true, "kinetic_energy": "Mo 45%, O 32%, Se 17%"}, {"frequency_cm-1": 80, "symmetry": "A", "relative_intensity": null, "raman_active": true, "kinetic_energy": "Se 39%, O 35%, Mo 21%"}, {"frequency_cm-1": 82, "symmetry": "T", "relative_intensity": 0, "raman_active": true, "kinetic_energy": "O 48%, Mo 43%"}, {"frequency_cm-1": 93, "symmetry": "A", "relative_intensity": null, "raman_active": true, "kinetic_energy": "O 46%, Mo 30%, Se 21%"}, {"frequency_cm-1": 94, "symmetry": "T", "relative_intensity": 0, "raman_active": true, "kinetic_energy": "O 49%, Na 22%, Se 20%"}, {"frequency_cm-1": 115, "symmetry": "T", "relative_intensity": 2, "raman_active": true, "kinetic_energy": "O 39%, Mo 30%, Na 23%"}, {"frequency_cm-1": 122, "symmetry": "T", "relative_intensity": 2, "raman_active": true, "kinetic_energy": "O 47%, Se 28%, Na 21%"}, {"frequency_cm-1": 122, "symmetry": "E", "relative_intensity": null, "raman_active": true, "kinetic_energy": "Na 76%, O 20%"}, {"frequency_cm-1": 128, "symmetry": "E", "relative_intensity": null, "raman_active": true, "kinetic_energy": "Na 70%, O 16%"}, {"frequency_cm-1": 130, "symmetry": "T", "relative_intensity": 0, "raman_active": true, "kinetic_energy": "Na 51%, Se 21%, O 19%"}, {"frequency_cm-1": 136, "symmetry": "T", "relative_intensity": 2, "raman_active": true, "kinetic_energy": "Na 38%, O 28%, Se 26%"}, {"frequency_cm-1": 142, "symmetry": "A", "relative_intensity": null, "raman_active": true, "kinetic_energy": "O 66%, Na 34%"}, {"frequency_cm-1": 147, "symmetry": "T", "relative_intensity": 1, "raman_active": true, "kinetic_energy": "Na 80%"}, {"frequency_cm-1": 151, "symmetry": "T", "relative_intensity": 11, "raman_active": true, "kinetic_energy": "O 39%, Na 34%, Se 24%"}, {"frequency_cm-1": 172, "symmetry": "T", "relative_intensity": 0, "raman_active": true, "kinetic_energy": "Na 65%, O 22%"}, {"frequency_cm-1": 172, "symmetry": "T", "relative_intensity": 5, "raman_active": true, "kinetic_energy": "Na 65%, O 27%"}, {"frequency_cm-1": 175, "symmetry": "E", "relative_intensity": null, "raman_active": true, "kinetic_energy": "O 49%, Se 35%, Na 16%"}, {"frequency_cm-1": 195, "symmetry": "T", "relative_intensity": 4, "raman_active": true, "kinetic_energy": "Na 52%, O 29%, Se 16%"}, {"frequency_cm-1": 203, "symmetry": "E", "relative_intensity": null, "raman_active": true, "kinetic_energy": "O 41%, Na 31%, Mo 15%"}, {"frequency_cm-1": 203, "symmetry": "A", "relative_intensity": null, "raman_active": true, "kinetic_energy": "Na 66%, O 30%"}, {"frequency_cm-1": 210, "symmetry": "T", "relative_intensity": 0, "raman_active": true, "kinetic_energy": "Na 54%, O 26%"}, {"frequency_cm-1": 222, "symmetry": "T", "relative_intensity": 9, "raman_active": true, "kinetic_energy": "O 47%, Na 30%, Mo 19%"}, {"frequency_cm-1": 241, "symmetry": "A", "relative_intensity": null, "raman_active": true, "kinetic_energy": "Na 89%"}, {"frequency_cm-1": 261, "symmetry": "T", "relative_intensity": 2, "raman_active": true, "kinetic_energy": "O 50%, Na 28%"}, {"frequency_cm-1": 269, "symmetry": "T", "relative_intensity": 7, "raman_active": true, "kinetic_energy": "O 87%"}, {"frequency_cm-1": 277, "symmetry": "T", "relative_intensity": 0, "raman_active": true, "kinetic_energy": "O 84%"}, {"frequency_cm-1": 298, "symmetry": "E", "relative_intensity": null, "raman_active": true, "kinetic_energy": "O 90%"}, {"frequency_cm-1": 311, "symmetry": "A", "relative_intensity": null, "raman_active": true, "kinetic_energy": "O 85%"}, {"frequency_cm-1": 319, "symmetry": "T", "relative_intensity": 2, "raman_active": true, "kinetic_energy": "O 85%"}, {"frequency_cm-1": 339, "symmetry": "E", "relative_intensity": null, "raman_active": true, "kinetic_energy": "O 91%"}, {"frequency_cm-1": 352, "symmetry": "T", "relative_intensity": 5, "raman_active": true, "kinetic_energy": "O 91%"}, {"frequency_cm-1": 357, "symmetry": "T", "relative_intensity": 0, "raman_active": true, "kinetic_energy": "O 86%"}, {"frequency_cm-1": 375, "symmetry": "A", "relative_intensity": null, "raman_active": true, "kinetic_energy": "O 67%, Mo 31%"}, {"frequency_cm-1": 377, "symmetry": "T", "relative_intensity": 7, "raman_active": true, "kinetic_energy": "O 74%, Mo 25%"}, {"frequency_cm-1": 461, "symmetry": "E", "relative_intensity": null, "raman_active": true, "kinetic_energy": "O 94%"}, {"frequency_cm-1": 465, "symmetry": "T", "relative_intensity": 1, "raman_active": true, "kinetic_energy": "O 93%"}, {"frequency_cm-1": 488, "symmetry": "T", "relative_intensity": 8, "raman_active": true, "kinetic_energy": "O 88%"}, {"frequency_cm-1": 521, "symmetry": "T", "relative_intensity": 11, "raman_active": true, "kinetic_energy": "O 81%, Se 17%"}, {"frequency_cm-1": 530, "symmetry": "A", "relative_intensity": null, "raman_active": true, "kinetic_energy": "O 75%, Se 19%"}, {"frequency_cm-1": 689, "symmetry": "T", "relative_intensity": 100, "raman_active": true, "kinetic_energy": "O 85%, Se 15%", "motion": "stretches Se–O"}, {"frequency_cm-1": 692, "symmetry": "E", "relative_intensity": null, "raman_active": true, "kinetic_energy": "O 84%, Se 15%", "motion": "stretches Se–O"}, {"frequency_cm-1": 752, "symmetry": "T", "relative_intensity": 5, "raman_active": true, "kinetic_energy": "O 87%", "motion": "stretches Se–O"}, {"frequency_cm-1": 804, "symmetry": "T", "relative_intensity": 4, "raman_active": true, "kinetic_energy": "O 91%", "motion": "stretches Se–O"}, {"frequency_cm-1": 821, "symmetry": "A", "relative_intensity": null, "raman_active": true, "kinetic_energy": "O 92%", "motion": "stretches Se–O"}, {"frequency_cm-1": 836, "symmetry": "E", "relative_intensity": null, "raman_active": true, "kinetic_energy": "O 81%, Mo 18%", "motion": "stretches Mo–O"}, {"frequency_cm-1": 842, "symmetry": "T", "relative_intensity": 56, "raman_active": true, "kinetic_energy": "O 82%, Mo 16%", "motion": "stretches Mo–O"}, {"frequency_cm-1": 880, "symmetry": "T", "relative_intensity": 0, "raman_active": true, "kinetic_energy": "O 83%, Mo 17%", "motion": "stretches Mo–O"}, {"frequency_cm-1": 917, "symmetry": "T", "relative_intensity": 6, "raman_active": true, "kinetic_energy": "O 94%", "motion": "stretches Mo–O"}, {"frequency_cm-1": 919, "symmetry": "A", "relative_intensity": null, "raman_active": true, "kinetic_energy": "O 95%", "motion": "stretches Mo–O"}]}, "structure": {"cell": {"a": 8.339}, "sites": [["Na", "4a", 0.2523, 0.2523, 0.2523], ["Na", "4a", 0.467, 0.467, 0.467], ["Mo", "4a", 0.008, 0.008, 0.008], ["Se", "4a", 0.6732, 0.6732, 0.6732], ["O", "12b", 0.0046, 0.2558, 0.0999], ["O", "12b", 0.0136, 0.5778, 0.6893]], "relaxed_in": "r²SCAN", "starting_structure": "a measured one from the Crystallography Open Database"}, "ground_state": {"method": "r²SCAN", "program": "dft", "energy_above_hull_meV_per_atom": 0, "magnetic_order": "none"}, "notes_on_the_results": {"notes": ["The Born charges, as means over directions and each element's atoms, are 1.22 for Na, 4.73 for Mo, 2.70 for Se and −1.64 for O. A line's dipole needn't follow from the mean Born charges, since their principal values run from 3.17 to 5.51 for Mo, from 0.86 to 3.62 for Se and from −3.27 to −0.76 for O. A flat surface's strongest phonon polariton, at which the permittivity is −1, lies at 871 cm⁻¹, and most of its motion is that of lines of higher frequency than the one at 689 cm⁻¹."]}, "run_times": {"this_property": ["r²SCAN DFPT Γ-point phonons, permittivity and Born charges with their ground state (40 atoms, 3×3×3 k-mesh): 34 min on 16 vCPUs (Intel Xeon)."]}}